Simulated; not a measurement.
{"material": "amorphous SiO₂/largely crystalline HfO₂ with an oxide layer of 75% B and 25% Sn", "family": "dipole layers between amorphous silica and largely crystalline hafnia", "design": {"dopant": "Sn", "codopant": "B", "share": 75}, "added_cations_1e14_per_cm2": {"B": 5.44, "Sn": 1.81}, "method": "Learned potentials made this structure. NEP89 quenched the two films, and PET-MAD relaxed them, and then, with every mass set to 25 u, melted the middle of the stack at 5000 K, held it at 3200 K for 4.5 ps, cooled it to 1400 K in 9 ps and then to 100 K, and relaxed it. r²SCAN at 500 eV (PAW, Γ point, dipole correction) then relaxed it for up to 12 steps, towards 0.12 eV/Å. Atoms tagged 0 stayed where the potentials put them, and those tagged 2 moved as one body. The undoped stacks' and crystalline oxides' values were calculated beforehand in the DFT code, with the same PAW files. A threshold shift is the vacuum step of a blank, which is the same stack with a layer of HfO₂, less this stack's.", "check_against_measurements": "This method missed its check: for six elements, differences between mean shifts were 0.32 V off, where 0.25 was allowed and predicting no change gives 0.44. That supports a large change's direction, and not its size. The other quantities are unchecked. No measured shift was compared for B. No measured shift was compared for Sn.", "limits": "There is no silicon channel, gate metal or fixed charge, and the layer was put at the interface by hand. The potentials have no explicit long-range electrostatics. PET-MAD's energies favour large dipoles more than r²SCAN's do, so it probably exaggerates differences between layers. The slab's free faces can set its gap. The melt's height is fixed by an assumed volume for each oxide, which the added thickness mostly repeats.", "note": "This is one small glass. Its step scatters from glass to glass by 0.6 to 1.2 V, depending on the layer, so only the mean of many is a prediction. A state's shares are as the DFT code divides it among the atoms, and another division would give other shares.", "zero_of_the_shifts": "The blank only adds HfO₂ to HfO₂, which should shift nothing, yet its vacuum step lies 0.26 ± 0.05 V from that of the stack with no layer, for an unknown cause. So the zero of these shifts is unsure by about that much, and those from the blank were mostly more negative than the measured ones. This layer's mean shift is negative from the blank and positive from the stack with no layer, so the calculation doesn't show which way it moves a threshold.", "threshold_shift_of_all_cells_V": {"mean": -0.013, "standard_error": 0.08, "cells": 111, "mean_from_the_stack_with_no_layer": 0.24}, "r2SCAN": {"vacuum_step_hafnia_less_silica_eV": -2.315, "slab_gap_eV": 3.362, "highest_filled_state_shares": {"O": 0.95, "Si": 0.05, "Hf": 0.0, "Sn": 0.0, "B": 0.0}, "lowest_empty_state_shares": {"O": 0.51, "Si": 0.0, "Hf": 0.28, "Sn": 0.2, "B": 0.02}, "threshold_shift_V": 1.288, "largest_force_left_eV_per_angstrom": 0.061, "dopants": {"B": {"effective_coordination_number": 3.1, "oxygen_bond_angstrom": 1.384, "share_of_its_oxygens_on_Si": 0.32, "share_of_its_oxygens_on_Hf": 0.68}, "Sn": {"effective_coordination_number": 4.66, "oxygen_bond_angstrom": 2.185, "share_of_its_oxygens_on_Si": 0.33, "share_of_its_oxygens_on_Hf": 0.89}}, "Si_O_Si_bridges": 40, "oxygens_on_one_Si": 16, "O_O_bonds": 1}, "structure_from_the_learned_potentials": {"cell_angstrom": [10.5, 10.5, 29.0], "elements": "O Si O Si O O O O O O Si O Si O O O O Si O Si O O O Si O O Si O O O O Si Si Si O O Si O Si O O O O O O O Si Si Si O Si O Si Si O Si O O O O Si O Si Si O O O O O O Si O O Hf O O O O O O O Hf O O Hf O O Hf Hf Hf Hf O O O O O Hf O O O O O Hf O Hf Hf Hf O Hf O Hf Hf O O O Hf O Hf Hf O O O O Hf O O O O O O Hf O O Hf O O Hf O O Hf Hf O O O O O Sn B B O O O O B Sn O O O B B O O B O O", "tags": "100011000101101101011011100110011111000111001110001001111000010000000100112112122211122211122211212112212121122112112112212212222112221121122211111111111111111111111", "positions_angstrom": [[2.725, 1.165, 12.237], [8.499, 0.38, 6.546], [6.005, 5.307, 8.138], [9.253, 5.872, 7.081], [3.801, 9.778, 14.247], [7.242, 3.555, 9.585], [2.183, 1.842, 8.327], [8.112, 10.235, 7.989], [0.698, 2.908, 6.406], [8.108, 9.126, 11.283], [9.8, 2.844, 7.253], [8.897, 5.451, 10.438], [0.982, 1.832, 9.456], [5.594, 0.103, 7.52], [4.902, 2.964, 12.701], [9.192, 3.139, 11.504], [1.512, 9.627, 7.995], [6.603, 9.777, 10.927], [10.091, 1.973, 8.59], [9.232, 6.956, 9.985], [4.828, 4.198, 10.328], [7.318, 10.379, 5.534], [6.818, 0.724, 10.112], [5.086, 6.478, 13.994], [5.556, 10.05, 12.112], [7.854, 5.862, 6.249], [1.434, 7.113, 6.232], [0.308, 0.446, 13.068], [8.042, 7.706, 10.886], [1.994, 0.681, 5.966], [9.397, 4.352, 7.62], [9.302, 0.883, 16.154], [1.445, 0.204, 11.928], [5.356, 4.294, 11.903], [9.93, 1.664, 14.921], [2.726, 8.19, 9.948], [5.011, 2.874, 6.331], [5.503, 6.865, 6.031], [4.252, 7.87, 6.039], [5.596, 7.932, 13.483], [1.659, 9.11, 12.053], [0.953, 0.518, 10.397], [9.069, 6.907, 8.344], [4.816, 9.271, 5.323], [0.196, 7.486, 10.438], [4.913, 5.647, 12.63], [8.082, 4.123, 10.834], [2.5, 8.381, 8.387], [2.096, 2.129, 6.722], [8.59, 2.023, 6.524], [1.648, 7.815, 11.112], [5.71, 4.23, 5.75], [5.738, 3.947, 9.014], [0.237, 3.476, 11.838], [0.738, 2.764, 13.227], [5.266, 9.484, 13.626], [0.507, 5.047, 12.148], [1.685, 7.072, 7.851], [0.053, 6.23, 6.113], [9.991, 10.393, 6.24], [1.025, 9.971, 6.465], [6.978, 4.37, 11.982], [6.66, 10.376, 8.701], [6.28, 5.552, 6.537], [3.852, 8.416, 7.505], [5.303, 1.534, 5.449], [3.381, 3.003, 6.297], [5.571, 2.79, 7.876], [1.128, 8.597, 5.637], [1.11, 3.076, 10.513], [5.718, 0.02, 5.896], [2.946, 6.941, 5.546], [5.675, 0.708, 17.691], [6.402, 6.775, 19.603], [6.422, 9.227, 21.857], [1.272, 5.182, 16.3], [5.3, 8.602, 16.372], [6.419, 3.98, 21.859], [1.347, 2.659, 19.606], [8.172, 3.654, 23.67], [8.171, 8.905, 23.67], [4.669, 5.094, 22.152], [4.665, 7.668, 18.874], [1.049, 0.164, 19.992], [9.914, 1.537, 19.468], [9.92, 9.228, 21.854], [1.178, 1.212, 23.617], [8.17, 10.343, 22.144], [2.553, 10.331, 15.658], [2.828, 1.032, 19.519], [7.904, 4.202, 18.207], [9.923, 1.253, 21.663], [4.672, 1.212, 23.617], [2.918, 3.981, 21.86], [6.165, 3.22, 17.863], [3.209, 5.802, 17.583], [4.672, 10.342, 22.145], [4.609, 0.167, 20.07], [1.169, 3.652, 23.677], [8.644, 4.308, 16.365], [1.378, 7.65, 19.46], [6.421, 6.504, 21.668], [2.92, 7.758, 23.249], [6.575, 5.897, 17.858], [2.92, 2.505, 23.244], [5.008, 6.706, 16.648], [9.921, 2.507, 23.245], [3.161, 3.789, 16.303], [9.928, 5.747, 16.094], [1.166, 8.905, 23.671], [1.17, 5.092, 22.152], [10.12, 6.862, 19.647], [4.768, 5.468, 20.102], [2.923, 1.258, 21.657], [8.342, 10.394, 19.918], [3.13, 6.596, 19.483], [4.666, 3.652, 23.673], [6.717, 9.948, 16.573], [3.082, 2.604, 13.547], [9.924, 3.977, 21.858], [8.164, 1.215, 23.614], [1.079, 5.096, 19.886], [1.177, 6.464, 23.621], [1.169, 10.344, 22.144], [8.359, 7.979, 19.984], [2.925, 6.508, 21.665], [2.919, 9.232, 21.862], [9.92, 6.504, 21.667], [8.172, 6.464, 23.623], [9.559, 6.346, 17.873], [6.047, 1.657, 19.442], [6.419, 1.254, 21.658], [4.672, 8.901, 23.67], [6.422, 7.756, 23.249], [6.14, 5.954, 15.135], [8.052, 5.354, 19.985], [9.921, 7.76, 23.246], [4.623, 1.98, 15.109], [9.802, 7.552, 15.274], [6.419, 2.506, 23.242], [8.172, 5.094, 22.15], [4.671, 6.461, 23.627], [6.135, 9.04, 9.54], [7.968, 2.398, 19.42], [9.088, 9.727, 15.896], [0.926, 9.257, 15.768], [4.442, 2.436, 17.057], [0.454, 1.522, 13.966], [1.835, 5.371, 12.398], [4.172, 2.541, 19.134], [2.987, 0.807, 17.406], [10.049, 1.01, 17.578], [6.363, 10.316, 14.525], [8.06, 9.174, 19.353], [6.659, 2.026, 14.249], [2.248, 6.606, 12.001], [7.74, 1.286, 16.245], [2.651, 4.447, 12.952], [0.689, 3.843, 19.39], [10.131, 8.81, 15.616], [3.803, 6.615, 14.998], [1.819, 1.396, 14.778], [2.533, 4.924, 16.696], [7.35, 8.985, 18.227], [9.985, 3.638, 18.802]]}, "structure_after_r2SCAN": {"cell_angstrom": [10.5, 10.5, 29.0], "elements": "O Si O Si O O O O O O Si O Si O O O O Si O Si O O O Si O O Si O O O O Si Si Si O O Si O Si O O O O O O O Si Si Si O Si O Si Si O Si O O O O Si O Si Si O O O O O O Si O O Hf O O O O O O O Hf O O Hf O O Hf Hf Hf Hf O O O O O Hf O O O O O Hf O Hf Hf Hf O Hf O Hf Hf O O O Hf O Hf Hf O O O O Hf O O O O O O Hf O O Hf O O Hf O O Hf Hf O O O O O Sn B B O O O O B Sn O O O B B O O B O O", "tags": "100011000101101101011011100110011111000111001110001001111000010000000100112112122211122211122211212112212121122112112112212212222112221121122211111111111111111111111", "positions_angstrom": [[2.622, 1.142, 12.237], [8.499, 0.38, 6.546], [6.005, 5.307, 8.138], [9.253, 5.872, 7.081], [3.602, 9.717, 14.106], [7.225, 3.539, 9.588], [2.183, 1.842, 8.327], [8.112, 10.235, 7.989], [0.698, 2.908, 6.406], [8.013, 9.066, 11.349], [9.8, 2.844, 7.253], [8.835, 5.442, 10.453], [0.976, 1.808, 9.447], [5.594, 0.103, 7.52], [4.776, 2.909, 12.683], [9.128, 3.118, 11.515], [1.512, 9.627, 7.995], [6.537, 9.732, 10.898], [10.091, 1.973, 8.59], [9.189, 6.942, 9.988], [4.781, 4.137, 10.294], [7.318, 10.379, 5.534], [6.794, 0.693, 10.126], [4.883, 6.418, 13.889], [5.402, 9.994, 12.003], [7.854, 5.862, 6.249], [1.434, 7.113, 6.232], [0.174, 0.425, 12.954], [7.985, 7.667, 10.9], [1.994, 0.681, 5.966], [9.397, 4.352, 7.62], [9.091, 0.701, 16.036], [1.37, 0.165, 11.882], [5.27, 4.213, 11.869], [9.762, 1.515, 14.854], [2.698, 8.171, 9.953], [5.011, 2.874, 6.331], [5.503, 6.865, 6.031], [4.252, 7.87, 6.039], [5.371, 7.866, 13.367], [1.601, 9.076, 12.049], [0.94, 0.462, 10.337], [9.069, 6.907, 8.344], [4.816, 9.271, 5.323], [0.15, 7.469, 10.44], [4.786, 5.578, 12.536], [8.028, 4.111, 10.852], [2.5, 8.381, 8.387], [2.096, 2.129, 6.722], [8.59, 2.023, 6.524], [1.606, 7.784, 11.101], [5.71, 4.23, 5.75], [5.738, 3.947, 9.014], [0.172, 3.432, 11.85], [0.624, 2.727, 13.266], [5.064, 9.418, 13.493], [0.43, 5.007, 12.155], [1.685, 7.072, 7.851], [0.053, 6.23, 6.113], [9.991, 10.393, 6.24], [1.025, 9.971, 6.465], [6.892, 4.307, 11.986], [6.66, 10.376, 8.701], [6.28, 5.552, 6.537], [3.852, 8.416, 7.505], [5.303, 1.534, 5.449], [3.381, 3.003, 6.297], [5.571, 2.79, 7.876], [1.128, 8.597, 5.637], [1.069, 3.022, 10.549], [5.718, 0.02, 5.896], [2.946, 6.941, 5.546], [5.465, 0.545, 17.582], [6.133, 6.6, 19.466], [6.146, 9.045, 21.718], [1.017, 4.981, 16.145], [4.988, 8.513, 16.275], [6.144, 3.798, 21.72], [1.092, 2.472, 19.451], [7.897, 3.472, 23.531], [7.896, 8.724, 23.532], [4.394, 4.913, 22.013], [4.379, 7.468, 18.726], [0.796, -0.021, 19.869], [9.644, 1.37, 19.335], [9.645, 9.046, 21.715], [0.903, 1.03, 23.478], [7.895, 10.161, 22.005], [2.347, 10.137, 15.545], [2.565, 0.85, 19.379], [7.662, 4.051, 18.031], [9.648, 1.072, 21.524], [4.397, 1.03, 23.478], [2.642, 3.8, 21.72], [5.916, 3.066, 17.748], [2.944, 5.593, 17.436], [4.396, 10.16, 22.006], [4.343, -0.01, 19.938], [0.893, 3.47, 23.538], [8.358, 4.126, 16.176], [1.083, 7.426, 19.304], [6.145, 6.323, 21.529], [2.645, 7.576, 23.11], [6.31, 5.73, 17.73], [2.645, 2.323, 23.105], [4.735, 6.595, 16.536], [9.646, 2.326, 23.106], [2.941, 3.615, 16.102], [9.672, 5.542, 15.9], [0.891, 8.723, 23.532], [0.895, 4.911, 22.013], [9.824, 6.634, 19.489], [4.493, 5.291, 19.968], [2.648, 1.076, 21.518], [8.037, 10.211, 19.78], [2.848, 6.388, 19.336], [4.391, 3.47, 23.534], [6.476, 9.792, 16.438], [2.952, 2.56, 13.573], [9.648, 3.795, 21.719], [7.888, 1.033, 23.476], [0.804, 4.894, 19.756], [0.901, 6.283, 23.482], [0.894, 10.162, 22.005], [8.108, 7.799, 19.847], [2.65, 6.326, 21.526], [2.644, 9.051, 21.723], [9.645, 6.322, 21.528], [7.897, 6.282, 23.484], [9.291, 6.085, 17.707], [5.803, 1.489, 19.319], [6.144, 1.073, 21.52], [4.396, 8.72, 23.532], [6.146, 7.574, 23.11], [5.932, 5.924, 15.051], [7.795, 5.188, 19.847], [9.646, 7.578, 23.108], [4.501, 1.862, 15.032], [9.584, 7.373, 15.144], [6.143, 2.325, 23.103], [7.897, 4.912, 22.011], [4.396, 6.28, 23.488], [6.145, 9.006, 9.49], [7.718, 2.233, 19.29], [8.856, 9.552, 15.748], [0.692, 9.102, 15.625], [4.21, 2.279, 16.952], [0.325, 1.436, 13.922], [1.756, 5.335, 12.406], [3.916, 2.37, 19.014], [2.776, 0.636, 17.279], [9.806, 0.78, 17.483], [6.173, 10.2, 14.418], [7.79, 8.986, 19.209], [6.531, 1.905, 14.157], [2.181, 6.561, 11.988], [7.536, 1.126, 16.148], [2.551, 4.418, 13.0], [0.424, 3.65, 19.241], [9.902, 8.641, 15.472], [3.575, 6.519, 14.876], [1.653, 1.252, 14.74], [2.283, 4.732, 16.527], [7.095, 8.781, 18.076], [9.727, 3.454, 18.637]]}, "run_times": ["melt and quench of 2 cells with the learned potential PET-MAD, 64 runs (165 atoms): 3,891 to 7,274 s each on 4 vCPUs (AMD EPYC).", "r²SCAN relaxation, 127 runs (165 atoms): 132 to 909 s each on 16 vCPUs (AMD EPYC, Intel Xeon).", "HSE06 single point, 4 runs (165 atoms): 714 to 772 s each on 16 vCPUs (Intel Xeon)."]}